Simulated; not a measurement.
{"formula": "K2Cu3FeF12", "space_group": "P-1", "property": "relaxed structure and formation energy", "method": {"name": "r²SCAN+U (U = 2.5 eV on Fe)", "program": "dft", "known_error": "On oxides and halides with a U in our tests, it missed measured formation enthalpies by 0.03 eV per atom and volumes by 1% on average. Its competing phases and elements may have used any of our builds. Put on one zero, their energies agreed within 0.13 meV per atom in nine of ten, but about one magnetic run in fifty ended in another state."}, "notes": ["The hull is built from a list of measured and predicted phases of these elements, in the same method. Most of those were relaxed by a learned potential and then loosely by DFT, which in a few left the potential's cell as it was.", "The energies of the metals with a U, and of O₂, F₂ and Cl₂, each have a shift that is fitted to measured formation enthalpies.", "In our tests on fluorides of Cr and Co, the method favoured the metal's higher valence by about 0.2 eV per metal atom, which bears on the energy above the hull.", "A label such as Cu1 counts that element's sites, in the structure's order.", "The formation energy is relative to bcc K, fcc Cu, Fe's fitted energy and F₂'s fitted energy.", "Our list of phases has no other structure of this formula, so none was compared.", "r²SCAN+U can choose the wrong magnetic order, or give one to a crystal that really has none."], "caution": "Some of these results are doubtful; see the notes after them.", "values": {"formation_energy_eV_per_atom": -2.301, "energy_above_hull_meV_per_atom": 18, "band_gap_eV": 0.07, "gap_is_direct": true, "least_direct_gap_eV": 0.07, "density_g_per_cm3": 3.55, "volume_Å3_per_atom": 14.38, "magnetic_order": "ferrimagnetic", "kind_of_order_is_decided_in_this_method": true, "net_moment_μB_per_formula_unit": 3.0, "dimensions_of_bonding": 3, "is_polar": false, "nearest_neighbours_Å": {"Cu–F": 1.86, "Fe–F": 1.86, "K–F": 2.54}, "neighbours": {"K": "10 F (8 at 2.54 to 3.05 and 2 at 3.47 Å) [1 more F at 3.58 Å]", "Cu1": "6 F (2 at 1.89, 2 at 1.92 and 2 at 1.93 Å) [CuF₆ octahedron, angles 87 to 93°]", "Cu2": "6 F (2 at 1.89, 2 at 1.96 and 2 at 2.07 Å) [CuF₆ octahedron, angles 81 to 99°]", "Cu3": "4 F (2 at 1.86 and 2 at 1.90 Å) [CuF₄ square]", "Fe": "6 F (2 at 1.86, 2 at 1.97 and 2 at 1.98 Å) [FeF₆ octahedron, angles 87 to 93°]", "F1": "1 Cu at 1.89 Å, 1 Fe at 1.98 Å (Cu–F–Fe 137°) and 1 K at 3.04 Å", "F2": "1 Cu at 1.92 Å, 1 Fe at 1.97 Å (Cu–F–Fe 141°) and 1 K at 3.47 Å", "F3": "2 Cu at 1.93 and 1.96 Å (132° apart) and 2 K at 2.72 and 3.05 Å", "F4": "2 Cu at 1.89 and 1.90 Å (121° apart) and 2 K at 2.93 and 3.47 Å", "F5": "1 Fe at 1.86 Å and 2 K at 2.54 and 2.68 Å", "F6": "2 Cu at 1.86 and 2.07 Å (132° apart) and 2 K at 2.83 and 2.96 Å"}, "shortest_distances_of_other_pairs_Å": {"Cu–Cu": 3.31, "K–Cu": 3.6, "Cu–Fe": 3.6, "K–K": 3.75, "K–Fe": 3.83}, "lowest_mixture_of_other_formulas": [{"formula": "K3Cu5F15", "space_group": "P4/mbm", "share_of_atoms": 0.639, "formation_energy_eV_per_atom": -2.188, "structure_is_by_analogy": true}, {"formula": "KFeF4", "space_group": "Cmcm", "share_of_atoms": 0.167, "formation_energy_eV_per_atom": -2.843, "structure_is_from": "the Materials Project"}, {"formula": "FeF3", "space_group": "R-3c", "share_of_atoms": 0.111, "formation_energy_eV_per_atom": -2.638, "structure_is_from": "the Materials Project"}, {"formula": "CuF2", "space_group": "P2_1/c", "share_of_atoms": 0.083, "formation_energy_eV_per_atom": -1.847, "structure_is_from": "the Materials Project"}], "energy_above_that_mixture_meV_per_atom": 18}, "structure": {"cell": {"a": 6.615, "b": 7.118, "c": 7.207, "alpha": 61.57, "beta": 87.74, "gamma": 62.91}, "sites": [["K", "2i", 0.4074, 0.646, 0.6996], ["Cu", "1a", 0, 0, 0], ["Cu", "1c", 0, 0.5, 0], ["Cu", "1d", 0.5, 0, 0], ["Fe", "1g", 0, 0.5, 0.5], ["F", "2i", 0.0421, 0.3722, 0.3016], ["F", "2i", 0.0856, 0.1651, 0.7373], ["F", "2i", 0.1248, 0.713, 0.9724], ["F", "2i", 0.302, 0.8795, 0.146], ["F", "2i", 0.3123, 0.4116, 0.5458], ["F", "2i", 0.3488, 0.2673, 0.0402]], "relaxed_in": "r²SCAN+U (U = 2.5 eV on Fe)", "before_relaxation": {"source": "a guess, made by putting other elements into a known structure and scaling its cell", "space_group": "R-3m", "cell": {"a": 7.025, "c": 18.414}, "sites": [["K", "6c", 0, 0, 0.3765], ["Cu", "9d", 0.5, 0, 0.5], ["Fe", "3a", 0, 0, 0], ["F", "18h", 0.1298, 0.8702, 0.9421], ["F", "18h", 0.1351, 0.8649, 0.1932]]}}, "notes_on_the_results": {"notes": ["DFT reaches this structure both by itself and after a learned potential has taken the relaxation's first steps. No distortion of lower symmetry was looked for, except any that an order of spins or orbitals brings, so the crystal may be unstable against one.", "The crystal's relaxation began in space group R-3m with 18 atoms in the primitive cell, and didn't keep that symmetry.", "Through their 6 F, Cu1 and Cu2 each share corners with 4 Cu (Cu–F–Cu 121 to 132°) and 2 Fe. Through its 4 F, Cu3 shares corners with 4 Cu (Cu–F–Cu 121 to 132°). Through its 6 F, Fe shares corners with 4 Cu. That count leaves out K.", "Occupations of the d shells' natural orbitals, out of 1 for each spin, with U = 2.5 eV on Fe: Fe, majority 0.99 × 4, 0.98 and minority 0.23, 0.18, 0.10 × 2, 0.06.", "The electrons with a U may settle in several states, and this is the lowest that a search found in this cell.", "The band gap is direct, at the zone-boundary point k = (0.5, 0.5, 0). Both edges of the gap belong to the majority spin. Here k is in the reciprocal axes of the conventional cell.", "The crystal has moments on Cu, which has no U, and in our tests on such compounds so narrow a gap in r²SCAN+U was typically a seventh of HSE06's."]}, "run_times": {"relaxation_and_ground_state": ["The learned potential PET-OMat, first guess at the structure, which DFT may not use (18 atoms): 8 s on 4 vCPUs (AMD EPYC).", "r²SCAN+U single point, 16 runs (18 atoms): from 14 s (5×5×5 k-mesh, light settings) to 39 s (48 k-points, spin-polarised) on 4 vCPUs (Intel Xeon), summing to 6.2 min.", "r²SCAN+U single point, 60 runs: from 8 s (18 atoms, 4×4×4 k-mesh, spin-polarised, light settings) to 98 s (18 atoms, 392 k-points, spin-polarised) on 16 vCPUs (Intel Xeon), summing to 31 min.", "r²SCAN+U search for the lowest filling of the orbitals, 4 runs (18 atoms, spin-polarised, light settings): from 29 s (2×2×2 k-mesh) to 38 s (16 k-points) on 4 vCPUs (Intel Xeon), summing to 2.2 min.", "r²SCAN+U relaxation, 24 runs (spin-polarised): from 20 s (18 atoms, 144 k-points, 2 steps) to 6.2 min (36 atoms, 72 k-points, 16 steps) on 16 vCPUs (Intel Xeon), summing to 44 min.", "r²SCAN+U single point (18 atoms, 50 k-points, spin-polarised): 52 s on 4 vCPUs (Intel Xeon).", "r²SCAN+U single point with band energies, 2 runs (18 atoms, 392 k-points, spin-polarised): 60 s (bands at 8 k-points) and 97 s (bands at 262 k-points) on 16 vCPUs (Intel Xeon).", "Together these used 21 vCPU-hours."]}}